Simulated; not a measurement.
{"step": "acac* + HCOOH* → Hacac* + HCOO*", "abbreviations": {"Hacac": "acetylacetone (enol), C5H8O2", "acac": "acetylacetonate, C5H7O2"}, "face": "Rh(111)", "about": "Part of a network of reactions for the thermal atomic layer deposition of Rh on itself. The slab was cut from the crystal at rev-vdW-DF2's lattice (a = 3.811 Å), and is 6.6 Å thick, with its lowest 50% of atoms held. In rev-vdW-DF2's tests of this slab with Cl, CO and an adatom, a finer k-mesh than the energies' moved an energy of adsorption by up to 0.01 eV (0.6%), a wider cell (where the site was the same) by 0.04 eV (2.1%), and more held layers by 0.06 eV (3.0%), where the percentages are of those energies' mean size. The clean slab has no moment in rev-vdW-DF2, but r²SCAN+rVV10 has a magnetic state that is 3 meV an atom lower, which isn't used.", "method": "Plane-wave PAW DFT in our DFT code. rev-vdW-DF2 made the structures and vibrations, from starts that learned potentials proposed, and r²SCAN+rVV10, optB88-vdW and RPBE are single points on those structures. optB88-vdW is close kin to rev-vdW-DF2, so their agreement shows little, and RPBE has no dispersion, so it binds large fragments too weakly. A star marks what is adsorbed. Each fragment is alone in its cell on a clean face, where a film that grows is crowded and rough. Energies are electronic, with no zero-point energy unless they say so. The slab is Rh100, with its lowest 50 atoms held, in a cell of 1.57 nm² by 25 Å, with a dipole correction. Its k-mesh is 2×2 shifted for structures and 3×3 for energies, which are extrapolated from a Gaussian smearing of 0.2 eV. Each energy had a search for lower electronic states. rev-vdW-DF2's also tested for a magnet, and the other methods have spin only where it found one. Wavenumbers are with the slab held still, so by the reduced mass the stretch of a bond to one of its atoms is too low, by up to about half where that atom is much the lighter. Reactants and products are each at their lowest found, and apart, from runs that aren't among those timed here. Atoms count as bonded within 1.22 times the sum of their covalent radii plus 0.1 Å, and hollows of different stacking aren't told apart.", "search": "The learned potential PET-MAD began 18 scans and 40 guesses with the bonds half made, and refined the lowest, which it also tried at 24 other places. Another learned potential climbed from 32 copies of the lowest tops. DFT tried 4 of the lowest paths, and a lower one may exist. Moves between sites and conformers are taken to be faster than the step. One calculator jumped between all these structures, which is the likely cause of any warning on its trajectory's energy.", "known_errors": ["Against 15 barriers of small molecules on Ru, Rh, Ir and NiAl, derived from measurements (three are those of functionals that match molecular beams, one of them RPBE), the mean absolute error was 0.41 eV (46% of the mean size) in rev-vdW-DF2, 0.50 (55%) in r²SCAN+rVV10, 0.35 (39%) in optB88-vdW and 0.16 (18%) in RPBE. On average rev-vdW-DF2 put the 7 from the gas 0.56 eV (77%) too low, the 5 splittings on the surface 0.29 eV (31%) too low and the 3 recombinations 0.28 eV (22%) too high. In rev-vdW-DF2, 29 differences between them of over 0.2 eV (0.87 on average) were 58% off, and 86% had the right sign. So rev-vdW-DF2 missed our pass mark (0.2 eV and 25%, with differences under 50% off and 85% right in sign). RPBE met it. Trends between faces are barely tested. No measured case had a halogen, a precursor or a large ligand, or was on Mo or a silicide.", "A random 162 steps were searched again on PET-MAD alone, about three times as hard and from another seed. In rev-vdW-DF2 its top was over 0.1 eV lower (about 14% of a typical barrier) in 24, and that much higher in 11. Only 10 of the lower ones were converged saddles that lead to the products, and those were at most 0.5 eV lower.", "As a test of the program alone, VASP made r²SCAN+rVV10 single points on the same structures for 1099 steps of smaller fragments without spin. Its barriers differed from our DFT code's by a mean 0.004 eV (0.6% of their mean size), and by at most 0.03."], "outcome": "The top is a saddle that was converged on DFT's forces, with a negative curvature along its mode. DFT relaxations from its two sides gave the structures before and after it. Those could stop at 0.05 eV/Å, so either may be a shelf and no true minimum.", "top_above_the_reactants_eV": {"rev-vdW-DF2": 0.05, "r²SCAN+rVV10": 0.02, "optB88-vdW": 0.03, "RPBE": 0.27, "range": "0.25 eV, of values near zero (0.03 eV without RPBE)"}, "reaction_energy_eV": {"rev-vdW-DF2": -0.51, "r²SCAN+rVV10": -0.61, "optB88-vdW": -0.51, "RPBE": -0.36, "range": "0.25 eV, 50% of their mean size (0.10 eV without RPBE)", "signs": "agree"}, "rates": {"about": "By transition-state theory, at kT/h over the highest in free energy of the top and the two sides, with no tunnelling, diffusion or count of equivalent paths. Where two fragments meet, a constant is per site, and is to be multiplied by both coverages. The adsorbate's atoms vibrate harmonically on a rigid slab, with imaginary modes and those under 50 cm⁻¹ raised to that, which understates the entropy of what is loosely bound.", "°C": [200, 300, 400], "forward": {"rev-vdW-DF2_zero_point_change_to_the_top_eV": -0.07, "rev-vdW-DF2_prefactor_over_the_top_at_300_°C_per_s": "1.2e+12", "log10_rate_constant_per_s": {"rev-vdW-DF2": [12.4, 12.3, 12.3], "r²SCAN+rVV10": [12.7, 12.6, 12.5], "optB88-vdW": [12.5, 12.5, 12.4], "RPBE": [10.0, 10.4, 10.6], "range": [2.7, 2.2, 1.9], "range_without_RPBE": [0.3, 0.3, 0.2]}}, "backward": {"rev-vdW-DF2_zero_point_change_to_the_top_eV": -0.12, "rev-vdW-DF2_prefactor_over_the_top_at_300_°C_per_s": "1.1e+13", "log10_rate_constant_per_s": {"rev-vdW-DF2": [8.3, 9.2, 9.8], "r²SCAN+rVV10": [7.5, 8.5, 9.3], "optB88-vdW": [8.5, 9.3, 9.9], "RPBE": [7.6, 8.6, 9.3], "range": [1.0, 0.8, 0.6], "range_without_RPBE": [1.0, 0.8, 0.6]}}}, "in_rev-vdW-DF2": {"apart": {"acac*": "C to 1 Rh (×3); O to 2 Rh; O to 1 Rh", "HCOOH*": "O to 1 Rh", "Hacac*": "C to 1 Rh (×3); O to 1 Rh (×2)", "HCOO*": "O to 1 Rh (×2)"}, "along_the_path": {"before": {"eV_against_the_top_on_the_structures_mesh": -0.03, "parting_O18–H19_Å": 1.04, "forming_O6–H19_Å": 1.57, "bonded": "C to 1 Rh (×3); O to 1 Rh (×2); O to 2 Rh"}, "top": {"eV_against_the_top_on_the_structures_mesh": 0.0, "parting_O18–H19_Å": 1.19, "forming_O6–H19_Å": 1.26, "bonded": "C to 1 Rh (×3); O to 1 Rh (×2); O to 2 Rh"}, "after": {"eV_against_the_top_on_the_structures_mesh": -0.06, "parting_O18–H19_Å": 1.51, "forming_O6–H19_Å": 1.04, "bonded": "C to 1 Rh (×3); O to 1 Rh; O to 2 Rh (×2)"}}, "at_the_top": {"bonds_to_the_slab_Å": {"C5–Rh(s)": [2.25], "O6–Rh(s)": [2.17], "C7–Rh(s)": [2.17], "C9–Rh(s)": [2.09], "O14–Rh(s)": [2.16, 2.19], "O15–Rh(s)": [2.23]}, "own_bonds_Å": {"C1–C5": 1.51, "C5–O6": 1.36, "C5–C7": 1.43, "C7–C9": 1.49, "C9–C10": 1.51, "C9–O14": 1.39, "O15–C16": 1.27, "C16–O18": 1.27, "O6–H19": 1.26, "O18–H19": 1.19}, "bader_charge_e": -0.88, "bader_charges_e": {"C1": 0.02, "C5": 0.52, "O6": -1.07, "C7": -0.09, "C9": 0.45, "C10": 0.02, "O14": -0.93, "O15": -1.13, "C16": 1.56, "O18": -1.15}, "work_function_eV": {"clean": 5.42, "with_it": 4.82}, "d_band_centre_of_the_bonded_atoms_when_clean_eV": -1.77, "largest_move_of_a_slab_atom_Å": 0.21, "wavenumbers_cm-1": "561i 65 83 101 127 143 144 165 181 202 212 225 234 250 274 310 329 365 428 476 501 550 582 616 711 765 841 877 916 965 990 993 1006 1086 1148 1181 1278 1289 1317 1336 1352 1358 1385 1409 1415 1416 1438 1470 1580 2903 2915 2941 2977 2998 3003 3031 3038", "structure_Å": "C1 0.00 0.00 3.13; H2 0.27 -0.25 4.17; H3 -0.49 0.98 3.12; H4 -0.72 -0.75 2.77; C5 1.26 0.03 2.29; O6 1.93 -1.15 2.17; C7 1.94 1.27 2.12; H8 1.41 2.15 2.52; C9 3.40 1.49 1.96; C10 4.34 0.87 2.98; H11 4.17 -0.22 3.04; H12 5.39 1.06 2.71; H13 4.14 1.32 3.97; O14 3.65 2.84 1.72; O15 -1.00 -3.00 2.02; C16 -0.18 -3.60 2.78; H17 -0.45 -4.61 3.16; O18 0.93 -3.13 3.19; H19 1.33 -2.14 2.68; Rh(s) 1.02 0.83 0.21; Rh(s) 2.37 -1.53 0.08; Rh(s) 3.74 0.79 0.02; Rh(s) 2.38 3.24 0.03; Rh(s) 5.06 3.15 0.08; Rh(s) -1.66 -3.84 0.05"}}, "notes": ["Whatever has over nine atoms other than H is in a wider cell than the rest. Each energy is taken against its own cell's clean slab."], "run_times": ["a search for a fragment's poses with the learned potential PET-MAD (114 atoms): 897 s on 16 vCPUs (AMD EPYC).", "a search for a step's saddles with the learned potential PET-MAD (119 atoms): 2,324 s on 16 vCPUs (AMD EPYC).", "rev-vdW-DF2 search for a saddle and its ends in our DFT code, with the learned potential PET-MAD choosing the steps, 2 runs (119 atoms): 997 to 1,320 s each on 16 vCPUs (AMD EPYC).", "rev-vdW-DF2 relaxation of a slab in our DFT code (100 atoms): 59 s on 16 vCPUs (AMD EPYC).", "rev-vdW-DF2 single point on a slab in our DFT code, with a search for lower electronic states, 3 runs (100 to 119 atoms): 37 to 1,145 s each on 16 vCPUs (AMD EPYC).", "r²SCAN+rVV10 single point on a slab in our DFT code, with a search for lower electronic states, 2 runs (100 to 119 atoms): 352 to 483 s each on 16 vCPUs (AMD EPYC).", "optB88-vdW single point on a slab in our DFT code, with a search for lower electronic states, 2 runs (100 to 119 atoms): 75 to 148 s each on 16 vCPUs (AMD EPYC).", "RPBE single point on a slab in our DFT code, with a search for lower electronic states, 2 runs (100 to 119 atoms): 57 to 132 s each on 16 vCPUs (AMD EPYC).", "searches for saddles and their ends with a learned potential, and not DFT (119 atoms): 19 s on one shared H100.", "rev-vdW-DF2 force constants of an adsorbate by finite differences in our DFT code, 4 runs (119 atoms): 1,121 to 1,856 s each on 16 vCPUs (AMD EPYC)."]}